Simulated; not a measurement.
{"formula": "AgCuGa2Se4", "space_group": "I-4", "property": "point defect", "of": {"defect": "Ga vacancy", "site": ["Ga", "2d", 0, 0.5, 0.75]}, "method": {"name": "r²SCAN supercell at one k-point, searched from several starting structures in PBEsol, corrected for its size, and set against HSE06's band edges", "program": "VASP 6.6.1, with our DFT code for the band edges and the permittivity, and pydefect 0.10.1 for the correction"}, "notes": ["The remaining notes are on the crystal's structure and ground state.", "r²SCAN puts Cu's and Ag's filled d levels too high, so such a compound's gap is typically 0.6 to 1.1 eV too narrow, and can close."], "caution": "Some of these results are doubtful; see the notes after them.", "values": {"host_band_gap_eV": 1.31, "stable_charges": [0, -1, -2, -3], "further_charges_may_be_stable": true, "transition_levels": [{"charges": "0/-1", "above_valence_band_eV": null, "below_conduction_band_eV": null}, {"charges": "-1/-2", "above_valence_band_eV": 0.37, "below_conduction_band_eV": 0.94}, {"charges": "-2/-3", "above_valence_band_eV": 1.24, "below_conduction_band_eV": 0.06}], "formation_energy_with_fermi_level_at_valence_band_top_eV": {"+1": 2.3, "0": null, "-1": 2.31, "-2": 2.68, "-3": 3.92}, "formation_energy_with_fermi_level_in_mid_gap_eV": 1.37, "growth_for_these_energies": {"favours_the_defect": "most", "chemical_potentials_from_elements_at_0_K_eV": {"Ga": -1.82}, "in_equilibrium_with": ["the phases into which the crystal would decompose, in its place", "elemental Se", "solid CuGaSe₂ from the Materials Project", "solid Cu₂GaSe₃ from OQMD"]}, "opposite_growth": {"chemical_potentials_from_elements_at_0_K_eV": {"Ga": -0.6}, "in_equilibrium_with": ["the phases into which the crystal would decompose, in its place", "elemental Ag", "solid AgGaSe₂ from the Materials Project", "solid GaSe from the Materials Project"], "adds_to_formation_energy_eV": 1.22}, "unpaired_electrons": {"-1": 2, "-2": 1, "-3": 0}}, "structure": {"cell": {"a": 5.785, "c": 11.144}, "sites": [["Ag", "2a", 0, 0, 0], ["Cu", "2c", 0, 0.5, 0.25], ["Ga", "2b", 0, 0, 0.5], ["Ga", "2d", 0, 0.5, 0.75], ["Se", "8g", 0.2352, 0.2361, 0.3682]], "relaxed_in": "r²SCAN", "starting_structure": "a calculated one from the Materials Project"}, "ground_state": {"method": "r²SCAN", "program": "our DFT code", "energy_above_hull_meV_per_atom": 11, "magnetic_order": "none"}, "notes_on_the_results": {"notes": ["Charges from +1 to −3 were calculated, in a supercell of 48 atoms whose images lie 10.7 Å apart. There, at one mean-value k-point, away from Γ, VASP relaxed 26 defect structures with PBEsol, and then, with r²SCAN, the best at each charge that the defect held. A relaxation stops, often at its first step in the second functional, once it is predicted to gain under 4 meV more in the first or 8 meV in the second, and that gain is counted. One that runs out of steps may have up to 50 meV left. The size correction (after Kumagai and Oba) uses a static permittivity of 11.4 to 11.9 by axis. Of two sites it is on the one that is lowest at a charge of −3, by 0.08 eV in PBEsol. Its other charges were started only there, and on another site its levels may differ.", "Aligned by the mean electrostatic potential, HSE06's valence-band top lies 0.52 eV below r²SCAN's, and its conduction-band bottom 0.22 eV above r²SCAN's, whose gap is 0.56 eV with the supercell's settings. Unless it is said below, a deep level stays put while those edges move, so its depth changes by that edge's shift.", "The level (0/−1) isn't given: a further hole may well be held like the one before it, but this method can't show how deeply. Whatever that state's energy, the charges +1 and −1 cross 0.00 eV above the valence-band top and 1.30 eV below the conduction-band bottom, so the acceptor level is at least that deep. It isn't known whether the defect can turn positive. At a charge of −1 the hole has a wide orbital made of the band's own states, so that hole's energy is counted from the valence-band top, and moves with it from r²SCAN to HSE06. It isn't clear whether one of its orbitals shifts with a band edge from r²SCAN to HSE06, which leaves its deepest level unsettled.", "At a charge of −3, its 4 nearest Se (at first 2.44 Å away) move about 0.15 Å inwards. At a charge of −2, with one unpaired electron and 59% of the atoms' spin on three Se and four Cu, its 4 nearest Se (at first 2.44 Å away) move about 0.15 Å inwards. At a charge of −1, with two unpaired electrons and 59% of the atoms' spin on four Cu and four Se, its 4 nearest Se (at first 2.44 Å away) move about 0.1 Å inwards.", "At a charge of +1 it or the atoms near it can rearrange, but the best such structure that was found misses being stable by 0.04 eV where it comes nearest: one Se atom nearby moves 3.0 Å, into the empty site, and then has 3 Se at 2.53 to 2.69 Å.", "These energies put the crystal 11 meV per atom above its competing phases of other formulas, which is within the functional's error, so it is taken as level with them, which narrows the chemical potentials' range or fixes them.", "The following capture's numbers are only for information, and aren't settled, since a carrier has a wide orbital, which so small a cell confines. At a charge of −1 the defect can capture an electron from the conduction-band bottom, which frees 0.94 eV. The atoms then move, by 1.8 amu^½ Å in mass-weighted distance, and give 0.08 eV to phonons, so the emission peaks at 0.86 eV. Of that relaxation, 0.05 eV is the correction for the cell's size, mostly for the ions' polarisation beyond it. The motion and its forces are only those within the cell. They relax too little within the cell for the phonons' energy to be told from noise, but by a classical estimate the band is 0.15 eV wide at half its height at 300 K. As it came, that energy is 17 meV, for a Huang–Rhys factor of 4.9, which is only for information. The two states' parabolas cross 2.2 eV up, which is the classical barrier to capture without light. Any error in HSE06's gap passes into these energies.", "At a charge of −1 or above, the vacancy's holes can bond the anions around it in many ways. So further starting structures brought those anions together, or moved one towards the empty site. The most promising new structures, if any, were also relaxed in r²SCAN, and count where it finds them clearly lower. A still lower one isn't ruled out. That near the conduction-band bottom, and at so high a charge, (−2/−3) may not lie in the gap at all, given the error of the correction for the cell's size.", "These further numbers aren't settled. By r²SCAN's own states, at +1, 0, −1, −2 and −3, (0/−1) lies 0.02 eV inside the valence band. A carrier in a wide orbital is counted from its band edge there, and moves with it from r²SCAN to HSE06. The energy of so spread a hole depends on the cell. At its one k-point, the perfect crystal's highest filled level lies 0.21 eV below the valence-band top.", "With the Fermi level at the conduction-band bottom, Cu on Ga's site and a distant vacancy of Cu together cost 1.3 eV less, so there this vacancy may turn into such a pair.", "These numbers aren't settled, and are only for information. With the Fermi level at the valence-band top, the formation energy came out at 2.26 eV or less at a charge of 0. A bound isn't a run's energy, but that of the next charge with a weakly bound carrier added.", "The size correction reaches 2.0 eV, so the energy at a charge of −3 is less sure. The level (−2/−3) lies inside r²SCAN's own conduction band, and would leave the gap if it moved with that edge to HSE06's. The depth of the level (−2/−3) is nearly all the valence-band top's move to HSE06's and the size correction, so it may in truth be shallow. Each charge's spin was chosen at a k-point that splits degenerate levels, and in PBEsol unless another came close there, so a higher one may be the true one. Only the nearest neighbours are listed, so longer bonds may be left out."], "on_the_method": {"known_error": "This sort of defect wasn't checked systematically, but donors' levels deeper than 0.1 eV were 0.4 eV from measured ones on average, and anion vacancies' 0.6 eV; formation energies were 0.5 eV off for Schottky and Frenkel pairs, nearly all in halides, and a like calculation of neutral oxygen vacancies was 0.8 eV off."}}, "run_times": {"this_property": ["Our DFT code, r²SCAN single point (8 atoms, 4×4×4 k-mesh): 13 s on 4 vCPUs (Intel Xeon).", "Our DFT code, HSE06 single point with band energies (8 atoms, 75 k-points, bands at 1 k-point): 63 s on 16 vCPUs (Intel Xeon).", "Our DFT code, r²SCAN single point with band energies (8 atoms, 5×5×5 k-mesh, bands at 4 k-points): 13 s on 4 vCPUs (Intel Xeon).", "Our DFT code, r²SCAN DFPT Γ-point phonons, permittivity and Born charges with their ground state (8 atoms, 200 k-points, further k-points of its own for the field's response): 2.5 min on 16 vCPUs (AMD EPYC).", "pydefect, finite-size charge corrections, 33 runs: 1 to 3 s each on 4 vCPUs, summing to 70 s.", "Its runs, timed or not, include those on the perfect crystal, and any on an element, but not those behind its hull of competing phases."]}}